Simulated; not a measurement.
{"formula": "Ca2CoPtO6", "space_group": "P-1", "property": "orbital make-up of the electronic states", "method": {"name": "r²SCAN+U (U = 2.3 eV on Co), with Löwdin's projections of the states", "program": "our DFT code", "known_error": "In our tests on eleven compounds of Cr to Ni, VASP's U, which acts on other orbitals than our DFT code's, gave the d states 1 to 9 points more of the valence edge, in one made the lowest empty state another band's, and moved the d states' centre up by up to 0.4 eV and the anion's p down by up to 0.6 in the five where those were compared, while another choice of orbitals often changes a share by 10 to 60% of itself."}, "notes": ["Our DFT code projects the states on free atoms' orbitals, made orthogonal by Löwdin's method, and our own script averages over energy, so counts and shares are approximate.", "A shell's centre is the mean energy of the middle 80% of its filled states, over all its element's atoms, and its marks are the means around their 10% and 90% points. Its count includes its share of the bonds, so a formally empty shell has one too.", "What a shell has below the lowest energy that is counted, as in the 2s bands of N, O and F, is left out, so its count can be short.", "Energies are from the Fermi level, and states are counted down to −12 eV. A shell may have gaps between its marks, so its centre is a mean and needn't be a level. Weight in a distant band can pull a mark far out, and the centre too.", "The U lowers the filled states of the shell that it acts on and raises the empty ones, so these figures depend on its size.", "Densities of states are of both spins, and are converged to about 5%, except beside narrow peaks and in dips. Those at the Fermi level are averaged over about 0.1 eV, so beside a steep edge they take in its tail.", "The rest of the states lies in shells that aren't named, such as most elements' outer s, or in no orbital, as between the atoms. Most metals' empty p shells aren't projected on, so their neighbours' counts and shares take in part of that weight.", "The empty d shell of Ca is projected on for the shares, and not for the counts.", "The d shell of Ca is wide enough to take in part of the neighbours' states, so its weight at the Fermi level can be too high.", "These states are calculated without spin–orbit coupling, which would split Pt 5d.", "The remaining notes are on the crystal's structure and ground state.", "A non-collinear magnetic order, of which none was calculated, may be lower.", "r²SCAN+U can choose the wrong magnetic order, or give one to a crystal that really has none."], "caution": "The crystal's structure or ground state is in some doubt; see the notes after the results.", "values": {"filled_shells": {"Co 3d": {"electrons_per_atom": 6.8, "centre_eV": -5.1, "lower_mark_eV": -7.3, "upper_mark_eV": -1.5}, "Pt 5d": {"electrons_per_atom": 7.4, "centre_eV": -4.46, "lower_mark_eV": -6.8, "upper_mark_eV": -0.3}, "O 2p": {"electrons_per_atom": 5.1, "centre_eV": -2.93, "lower_mark_eV": -6.3, "upper_mark_eV": -0.8}}, "states_at_the_fermi_level_per_eV_per_atom": 0.52, "mean_states_per_eV_per_atom_in_ranges_from_the_fermi_level": {"−1.5 to 0 eV": 0.69, "−0.3 to 0 eV": 0.69, "0 to 0.3 eV": 0.3, "0 to 1.5 eV": 0.2}, "shares_at_the_fermi_level_percent": {"O 2p": 60, "Pt 5d": 32, "Co 3d": 3, "Ca 3d": 3, "the rest": 2}, "states_at_the_fermi_level_per_eV_per_atom_of_its_element": {"Ca 3d": 0.069, "Co 3d": 0.14, "Pt 5d": 1.67, "O 2p": 0.51}}, "structure": {"cell": {"a": 5.363, "b": 5.409, "c": 5.439, "alpha": 119.42, "beta": 90.99, "gamma": 118.69}, "sites": [["Ca", "2i", 0.2664, 0.522, 0.7671], ["Co", "1a", 0, 0, 0], ["Pt", "1f", 0.5, 0, 0.5], ["O", "2i", 0.1541, 0.894, 0.6486], ["O", "2i", 0.3014, 0.0071, 0.1951], ["O", "2i", 0.3048, 0.5049, 0.1904]], "relaxed_in": "r²SCAN+U (U = 2.3 eV on Co)", "starting_structure": "a calculated one from the Alexandria database"}, "ground_state": {"method": "r²SCAN+U", "program": "our DFT code", "energy_above_hull_meV_per_atom": 98, "magnetic_order": "antiferromagnetic", "kind_of_order_is_decided_in_this_method": false}, "notes_on_the_results": {"notes": ["Within 1.5 eV of the Fermi level the density of states, per eV and atom and averaged over about 0.1 eV, is highest (1.04) at the lower end of that range. Unaveraged, it is under 0.002, as in a gap or a very light band, from about +0.48 to +1.18 eV.", "The remaining notes are on the crystal's structure and ground state.", "The magnetic order is undecided, since the lowest states are too close to rank with confidence.", "In its magnetic order, a distortion shifts atoms by up to 0.02 Å, which is averaged out in the structure that is given.", "The electrons with a U may settle in several states, and this is the lowest that a search found in this cell.", "The crystal comes out as a metal with its U, which suits insulators: a U favours moments, and an order of charges or orbitals that would open a gap can be missed."]}, "run_times": {"this_property": ["Our DFT code, r²SCAN+U single point with density of states, 2 runs (20 atoms, 256 k-points, 1,568-point k-mesh for the density of states, spin-polarised): 9.8 to 11 min each on 16 vCPUs (AMD EPYC).", "Of these, the runs added for the analysis of the shells (methods run: r²SCAN+U) used 2.6 vCPU-hours.", "Of these, the runs added for the analysis of the Fermi level (methods run: r²SCAN+U) used 2.9 vCPU-hours.", "A calculation may also rest on runs that weren't added for it."]}}